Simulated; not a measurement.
{"formula": "Rb6Au2BrCl3", "space_group": "C2/m", "property": "spin–orbit splittings at the band edges", "method": {"name": "r²SCAN with spin–orbit coupling", "program": "dft", "known_error": "In our tests on 11 semiconductors with no atom heavier than tellurium, r²SCAN's split-off energies were typically 5% under the measured ones (in Carrier and Wei, arXiv:cond-mat/0403409), while its gaps are usually too narrow, and its spin splittings have had only one test against measurement (Sakano et al., arXiv:1205.3005)."}, "notes": ["The bands, and so the gap, were made self-consistent with spin–orbit coupling, with no atom moved.", "The crystal has an inversion, which with time reversal keeps every level twofold, so no band's spins are split.", "Coordinates of k are in the reciprocal axes of the conventional cell.", "The remaining notes are on the crystal's structure and ground state.", "In our tests on compounds of Rh, Ir, Pd, Pt or Au with oxygen or a halogen, the gap in r²SCAN+rVV10 was typically 30 to 50% narrower than HSE06's, which may itself be too wide."], "values": {"r²SCAN_gap_without_the_coupling_eV": 3.45, "r²SCAN_gap_with_the_coupling_eV": 3.4, "valence_top_at": "near k = (0.92, 0.42, 0.08)", "conduction_bottom_at": "zone-boundary point k = (1, 0, −0.5)", "valence_spin_splitting_meV": 0, "valence_spin_splitting_coefficient_α_eV_Å": 0, "conduction_spin_splitting_meV": 0, "conduction_spin_splitting_coefficient_α_eV_Å": 0}, "structure": {"cell": {"a": 20.713, "b": 4.707, "c": 9.527, "beta": 104.15}, "sites": [["Rb", "4i", 0.1627, 0, 0.5962], ["Rb", "4i", 0.1696, 0, 0.0796], ["Rb", "4i", 0.4979, 0, 0.2567], ["Au", "4i", 0.3314, 0, 0.6597], ["Br", "2a", 0, 0, 0], ["Cl", "2c", 0, 0, 0.5], ["Cl", "4i", 0.3338, 0, 0.1624]], "relaxed_in": "r²SCAN+rVV10", "starting_structure": "a calculated one from the Alexandria database"}, "ground_state": {"method": "r²SCAN+rVV10", "program": "dft", "energy_above_hull_meV_per_atom": 46, "magnetic_order": "none"}, "notes_on_the_results": {"notes": ["Without the coupling, neither edge is a threefold level that lies clear of the other bands, so no split-off energy is given."]}, "run_times": {"this_property": ["r²SCAN single point, 2 runs (12 atoms): 13 s (24 k-points) and 30 s (96 k-points) on 4 vCPUs (Intel Xeon).", "r²SCAN single point with band energies, 3 runs (12 atoms, 24 k-points): from 6 s (bands at 76 k-points) to 39 s (bands at 37 k-points) on 16 vCPUs, summing to 60 s.", "r²SCAN+SOC single point with band energies (12 atoms, 24 k-points, with a search for the band edges over many further k-points): 35 s on 16 vCPUs (Intel Xeon).", "Together these used 28 vCPU-minutes."]}}